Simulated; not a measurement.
{"formula": "ScSe2", "space_group": "C2/m", "property": "Seebeck coefficient against doping and temperature", "of": {"carriers": "electrons"}, "method": {"name": "Boltzmann equation at a constant relaxation time, on r²SCAN's bands with spin–orbit coupling", "program": "The DFT code and BoltzTraP2 26.3.1", "known_error": "In our only tests with gaps over 1 eV in r²SCAN, on three oxides and TiCoSb, whose gaps reach 2.2 eV, it fell short of all 14 measured coefficients, typically by a third."}, "notes": ["BoltzTraP2 interpolated the bands from 615 k-points that symmetry leaves distinct, and misses further points near the edges by about 1 meV.", "Each mass is that of one parabolic band with as many electrons and the same conductivity or Seebeck coefficient.", "The values without an axis are for grains of all orientations side by side. In so low a symmetry the axes are the conductivity's principal ones, which are found anew at each doping and temperature.", "While one sign of carrier conducts, the coefficient depends on how the relaxation time changes with energy, and not on its length. The second set of values has scattering in proportion to the density of states, which in doped crystals missed measurements by more, nearly always falling short, and sometimes had the wrong sign.", "The highest power factor is sought among the dopings of 10¹⁷ to 10²¹ per cm³ that give the coefficient the carriers' own sign, and leave the Fermi level within 0.5 eV of the gap.", "Doping only moves the Fermi level in the static crystal's bands, which is crude at 10²¹ per cm³. Phonon drag and polarons are left out, and whether the crystal can be so doped or so heated isn't calculated.", "The remaining notes are on the crystal's structure and ground state.", "The gap in r²SCAN is typically 20 to 30% too narrow, by our tests."], "values": {"net_doping_per_cm3": [1e+18, 1e+19, 1e+20, 1e+21], "seebeck_coefficient_microvolt_per_K": {"300 K": [-558, -361, -175, -41], "600 K": [-643, -445, -251, -88], "900 K": [-690, -498, -303, -130]}, "seebeck_coefficient_with_scattering_by_density_of_states_microvolt_per_K": {"300 K": [-507, -312, -141, -20], "600 K": [-599, -401, -210, -36], "900 K": [-640, -445, -248, -62]}, "seebeck_coefficient_by_axis_microvolt_per_K": {"best conducting": {"300 K": [-558, -361, -176, -41], "600 K": [-644, -446, -252, -88], "900 K": [-692, -499, -303, -129]}, "second": {"300 K": [-563, -366, -177, -42], "600 K": [-646, -448, -252, -88], "900 K": [-689, -499, -303, -130]}, "third": {"300 K": [-555, -358, -171, -38], "600 K": [-637, -439, -244, -89], "900 K": [-682, -497, -302, -136]}}, "conductivity_over_relaxation_time_1e18_per_ohm_m_s": {"300 K": [0.035, 0.34, 3.4, 32], "600 K": [0.034, 0.34, 3.4, 30], "900 K": [0.031, 0.31, 3.1, 27]}, "conductivity_over_relaxation_time_by_axis_1e18_per_ohm_m_s": {"best conducting": {"300 K": [0.064, 0.64, 6.3, 61], "600 K": [0.063, 0.63, 6.3, 57], "900 K": [0.059, 0.58, 5.8, 50]}, "second": {"300 K": [0.022, 0.22, 2.2, 22], "600 K": [0.022, 0.22, 2.2, 20], "900 K": [0.021, 0.2, 2.0, 18]}, "third": {"300 K": [0.017, 0.17, 1.7, 14], "600 K": [0.016, 0.16, 1.6, 14], "900 K": [0.015, 0.15, 1.5, 12]}}, "undoped_seebeck_coefficient_microvolt_per_K": {"900 K": -176}, "undoped_seebeck_coefficient_with_scattering_by_density_of_states_microvolt_per_K": {"900 K": -478}, "undoped_seebeck_coefficient_by_axis_microvolt_per_K": {"best conducting": {"900 K": -300}, "second": {"900 K": -65}, "third": {"900 K": 26}}, "undoped_conductivity_over_relaxation_time_1e18_per_ohm_m_s": {"900 K": 0.0038}, "undoped_conductivity_over_relaxation_time_by_axis_1e18_per_ohm_m_s": {"best conducting": {"900 K": 0.0064}, "second": {"900 K": 0.0028}, "third": {"900 K": 0.0024}}, "undoped_carriers_of_each_sign_per_cm3": {"900 K": 7.5e+16}, "fermi_level_above_the_conduction_band_bottom_eV": {"300 K": [-0.1, -0.04, 0.03, 0.22], "600 K": [-0.26, -0.14, -0.01, 0.21], "900 K": [-0.44, -0.26, -0.07, 0.17]}, "conductivity_mass_in_electron_masses": {"300 K": [0.82, 0.82, 0.82, 0.87], "600 K": [0.83, 0.83, 0.84, 0.93], "900 K": [0.9, 0.91, 0.92, 1.1]}, "seebeck_mass_in_electron_masses": {"300 K": [1.7, 1.7, 1.7, 1.4], "600 K": [1.6, 1.6, 1.6, 1.6], "900 K": [1.6, 1.6, 1.6, 1.7]}, "highest_power_factor_over_relaxation_time_1e10_W_per_m_K2_s": {"300 K": 11, "600 K": 27, "900 K": 46}, "doping_at_that_power_factor_per_cm3": {"300 K": 2e+20, "600 K": 4e+20, "900 K": 8e+20}, "seebeck_coefficient_at_that_power_factor_microvolt_per_K": {"300 K": -139, "600 K": -149, "900 K": -147}, "gap_of_these_bands_eV": 1.35}, "structure": {"cell": {"a": 9.176, "b": 4.151, "c": 7.324, "beta": 95.02}, "sites": [["Sc", "4i", 0.1823, 0, 0.2171], ["Se", "4i", 0.1299, 0, 0.8503], ["Se", "4i", 0.3815, 0, 0.548]], "relaxed_in": "r²SCAN", "starting_structure": "a calculated one from the Alexandria database"}, "ground_state": {"method": "r²SCAN", "program": "dft", "energy_above_hull_meV_per_atom": 98, "magnetic_order": "none"}, "notes_on_the_results": {"notes": ["The bands have a gap of 1.35 eV, against a gap of 1.38 eV without spin–orbit coupling.", "Within 0.3 eV of their bottom, the conduction bands have minima at a point near k = (0.94, 0, 0.17) (2 valleys) and at the zone-boundary point k = (0, 0, 0.5) (one valley, 0.03 eV higher). Here k is in the reciprocal axes of the conventional cell. Valleys with a barrier of under 15 meV between them count as one.", "The undoped values hang on the gap, and the coefficient above all on the assumption that electrons and holes have the same relaxation time. At 900 K they hold only for a perfect crystal, since a real one's defects can outnumber so few carriers. At 300 and 600 K the gap is too wide for the sums to give them.", "The remaining notes are on the crystal's structure and ground state.", "Another structure of this formula, one from Alexandria in space group C2/m too but with its atoms arranged differently, lies 40 meV per atom below the crystal."]}, "run_times": {"this_property": ["r²SCAN+SOC single point with band energies, 3 runs (6 atoms, 72 k-points): from 17 s (bands at 85 k-points) to 49 s (bands at 300 k-points) on 16 vCPUs (Intel Xeon), summing to 1.8 min.", "BoltzTraP2, band interpolation and Boltzmann transport (6 atoms, 8 bands, 615 irreducible k-points): 8 s on 4 vCPUs (AMD EPYC).", "BoltzTraP2, band interpolation and search for valleys (6 atoms, 8 bands, 615 irreducible k-points): 6 s on 4 vCPUs (AMD EPYC).", "Together these used 30 vCPU-minutes."]}}